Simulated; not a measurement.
{"formula": "ZnMn2GeO6", "space_group": "R3", "property": "relaxed structure and formation energy", "method": {"name": "r²SCAN+U (U = 1.7 eV on Mn)", "program": "dft", "known_error": "On oxides and halides with a U in our tests, it missed measured formation enthalpies by 0.03 eV per atom and volumes by 1% on average. Its competing phases and elements may have used any of our builds. Put on one zero, their energies agreed within 0.13 meV per atom in nine of ten, but about one magnetic run in fifty ended in another state."}, "notes": ["A learned potential took the relaxation's first steps, and DFT finished it. No distortion of lower symmetry was looked for, except any that an order of spins or orbitals brings, so the crystal may be unstable against one.", "The hull is built from a list of measured and predicted phases of these elements, in the same method. Most of those were relaxed by a learned potential and then loosely by DFT, which in a few left the potential's cell as it was.", "The energies of the metals with a U, and of O₂, F₂ and Cl₂, each have a shift that is fitted to measured formation enthalpies.", "A label such as Mn1 counts that element's sites, in the structure's order.", "The formation energy is relative to hcp Zn, Mn's fitted energy, diamond Ge and O₂'s fitted energy.", "Our list of phases has no other structure of this formula, so none was compared.", "In our tests on oxides, the gap in r²SCAN with a U missed measured ones by 0.5 eV on average, and was about as often too wide as too narrow.", "r²SCAN+U can choose the wrong magnetic order, or give one to a crystal that really has none."], "values": {"formation_energy_eV_per_atom": -1.91, "energy_above_hull_meV_per_atom": 43, "band_gap_eV": 1.01, "gap_is_direct": false, "least_direct_gap_eV": 1.09, "density_g_per_cm3": 5.62, "volume_Å3_per_atom": 10.15, "magnetic_order": "ferromagnetic", "kind_of_order_is_decided_in_this_method": true, "net_moment_μB_per_formula_unit": 8.0, "dimensions_of_bonding": 3, "is_polar": true, "nearest_neighbours_Å": {"Ge–O": 1.86, "Mn–O": 1.92, "Zn–O": 1.98}, "neighbours": {"Zn": "6 O (3 at 1.98 and 3 at 2.37 Å) [ZnO₆ octahedron, uneven bonds, angles 68 to 107°]", "Mn1": "6 O at 1.92 Å [MnO₆ octahedron, angles 81 to 97°]", "Mn2": "6 O (3 at 2.07 and 3 at 2.24 Å) [MnO₆ octahedron, angles 72 to 103°]", "Ge": "6 O (3 at 1.86 and 3 at 1.95 Å) [GeO₆ octahedron, angles 82 to 98°]", "O1": "1 Ge at 1.86 Å, 2 Mn at 1.92 and 2.07 Å and 1 Zn at 2.37 Å", "O2": "2 Mn at 1.92 and 2.24 Å, 1 Ge at 1.95 Å and 1 Zn at 1.98 Å"}, "shortest_distances_of_other_pairs_Å": {"Mn–Ge": 2.86, "Zn–Mn": 2.97, "Zn–Ge": 3.49, "Mn–Mn": 3.55}, "lowest_mixture_of_other_formulas": [{"formula": "ZnMn2O4", "space_group": "I4_1/amd", "share_of_atoms": 0.7, "formation_energy_eV_per_atom": -1.969, "structure_is_from": "the Materials Project"}, {"formula": "GeO2", "space_group": "P4_2/mnm", "share_of_atoms": 0.3, "formation_energy_eV_per_atom": -1.917, "structure_is_from": "the Materials Project"}], "energy_above_that_mixture_meV_per_atom": 43}, "structure": {"cell": {"a": 5.006, "c": 14.034}, "sites": [["Zn", "3a", 0, 0, 0], ["Mn", "3a", 0, 0, 0.2114], ["Mn", "3a", 0, 0, 0.7312], ["Ge", "3a", 0, 0, 0.5273], ["O", "9b", 0.0116, 0.3789, 0.7954], ["O", "9b", 0.043, 0.6917, 0.2806]], "relaxed_in": "r²SCAN+U (U = 1.7 eV on Mn)", "before_relaxation": {"source": "a calculated one from the Alexandria database", "space_group": "R3", "cell": {"a": 5.089, "c": 14.227}, "sites": [["Zn", "3a", 0, 0, 0], ["Mn", "3a", 0, 0, 0.2139], ["Mn", "3a", 0, 0, 0.7321], ["Ge", "3a", 0, 0, 0.5287], ["O", "9b", 0.0109, 0.3758, 0.7978], ["O", "9b", 0.0458, 0.6921, 0.2838]]}}, "notes_on_the_results": {"notes": ["Through its 6 O, Zn shares a face with 1 Mn, edges with 3 Mn, and corners with 3 Mn and 6 Ge. Through its 6 O, Mn1 shares a face with 1 Zn, edges with 3 Ge, and corners with 3 Zn and 6 Mn (Mn–O–Mn 125 to 139°). Through its 6 O, Mn2 shares a face with 1 Ge, edges with 3 Zn, and corners with 6 Mn (Mn–O–Mn 125 to 139°) and 3 Ge. Through its 6 O, Ge shares a face with 1 Mn, edges with 3 Mn, and corners with 6 Zn and 3 Mn.", "The gap depends on the magnetic order: on the k-points of the final runs in r²SCAN+U, an order with opposed spins at +0.6 meV per Mn has a gap about 0.4 eV wider than the given order's.", "Occupations of the d shells' natural orbitals, out of 1 for each spin, with U = 1.7 eV on Mn: Mn1, majority 0.99 × 3, 0.55 × 2 and minority 0.29 × 2, 0.10 × 2, 0.09; Mn2, majority 0.99 × 3, 0.96 × 2 and minority 0.10 × 2, 0.04, 0.03 × 2.", "The band gap is indirect, from the zone-boundary point k = (0.5, 0, 0.5) to a point near k = (0.23, 0.21, 0.82). Both edges of the gap belong to the majority spin. The least direct gap within one spin lies at the zone-boundary point k = (0.5, 0, 0.5). Here k is in the reciprocal axes of the conventional cell."]}, "run_times": {"relaxation_and_ground_state": ["The learned potential PET-OMat, first guess at the structure, which DFT may not use (10 atoms): 10 s on 4 vCPUs (Intel Xeon).", "r²SCAN+U single point, 7 runs (spin-polarised): from 8 s (10 atoms, 98 k-points, light settings) to 12 s (20 atoms, 49 k-points, light settings) on 4 vCPUs (AMD EPYC), summing to 69 s.", "r²SCAN+U single point, 8 runs (spin-polarised): from 9 s (20 atoms, 54 k-points, light settings) to 36 s (20 atoms, 256 k-points) on 16 vCPUs (AMD EPYC), summing to 1.9 min.", "r²SCAN+U relaxation, 4 runs (spin-polarised): from 10 s (10 atoms, 98 k-points, 8 steps) to 22 s (20 atoms, 54 k-points, 7 steps) on 16 vCPUs (AMD EPYC), summing to 54 s.", "r²SCAN+U single point with band energies, 3 runs (10 atoms, 8×8×8 k-mesh, spin-polarised): from 11 s (bands at 15 k-points) to 20 s (bands at 92 k-points) on 16 vCPUs (AMD EPYC), summing to 44 s.", "Together these used 61 vCPU-minutes."]}}